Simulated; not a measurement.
{"formula": "Cr3S4", "space_group": "C2/m", "property": "surface energy and work function", "of": {"face": "(1 0 0)", "termination": "Cr, with S at 1.18 Å beneath it as cut"}, "method": {"name": "r²SCAN on a slab", "program": "dft"}, "notes": ["The cut parts a slightly buckled plane of atoms, and a face that ends in the whole plane can have very different values.", "The cut breaks 29.0 Cr–S (2.37 to 2.47 Å) and 9.7 Cr–Cr (2.93 Å) bonds per nm², for the two new faces together.", "The slab is bare and stoichiometric. A learned potential (PET-OMat) chose its cut and starting positions, from which r²SCAN relaxed it.", "The remaining notes are on the crystal's structure and ground state.", "Without a U, r²SCAN can turn an insulating sulfide or selenide with moments into a metal, as r²SCAN did GaV₄S₈ in our tests, though most such metals had no gap in HSE06 either.", "r²SCAN can give a metal moments that are too large, or that the real one lacks, and can choose the wrong order.", "r²SCAN's large moments on Cr made several metals' volumes over 5% too large in our tests."], "caution": "Some of these results are doubtful; see the notes after them.", "structure": {"cell": {"a": 12.664, "b": 3.47, "c": 5.966, "beta": 116.74}, "sites": [["Cr", "2a", 0, 0, 0], ["Cr", "4i", 0.2588, 0, 0.2795], ["S", "4i", 0.1241, 0, 0.4557], ["S", "4i", 0.3627, 0, 0.0195]], "relaxed_in": "r²SCAN", "starting_structure": "a calculated one from the Materials Project", "slab": {"atoms": 28, "thickness_A": 11.3, "surface_cell": {"a": 3.47, "b": 11.93, "gamma": 90.0}}}, "values": {"surface_energy_J_per_m2": null, "work_function_eV": null}, "ground_state": {"method": "r²SCAN", "program": "dft", "energy_above_hull_meV_per_atom": 0, "magnetic_order": "antiferromagnetic"}, "notes_on_the_results": {"notes": ["The slab, or the cell that it's set against, may not have kept the crystal's state of spins and orbitals. So its figures are unreliable, and none is given as a value.", "The remaining notes are on the crystal's structure and ground state.", "Against the structure on which the magnetic orders were first compared, the lowest one's relaxation strains the crystal by up to 1.9% and shifts atoms by up to 0.07 Å."], "on_the_method": {"known_error": "None applies, since it gives no value."}}, "run_times": {"this_property": ["The learned potential PET-OMat, first guess at the structure, which DFT may not use (14 atoms): 9 s on 4 vCPUs (AMD EPYC).", "The learned potential PET-OMat, screening and relaxations of candidate slabs, 4 runs: from 29 s (at most 96 atoms, 1 face) to 2.9 min (at most 96 atoms, 14 faces) on 16 vCPUs (AMD EPYC), summing to 4.9 min.", "r²SCAN relaxation in a fixed cell, 5 runs (spin-polarised, cell with vacuum): from 42 s (28 atoms, 33 k-points, 6 steps) to 3.1 min (28 atoms, 36 k-points, 11 steps) on 16 vCPUs (AMD EPYC), summing to 8.1 min.", "r²SCAN single point, 9 runs (spin-polarised): from 38 s (28 atoms, 80 k-points, cell with vacuum) to 2.5 min (28 atoms, 72 k-points, cell with vacuum) on 16 vCPUs (AMD EPYC), summing to 12 min.", "Together these used 6.8 vCPU-hours.", "These runs were for 5 cuts of its faces together."]}}